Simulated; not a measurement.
{"formula": "Zr2CuAl2", "space_group": "C2/m", "property": "Bader charges", "method": {"name": "r²SCAN, with Bader's analysis of the density", "program": "our DFT code", "known_error": "In our tests on over 100 crystals, our DFT code's and VASP's mean charges of an element differed by 0.01 e in the median, and by about 0.3 e at most, in perchlorates, where our DFT code's match a calculation with all the electrons."}, "notes": ["Sites are numbered by element in the order of the structure's list, and are given only where an element's atoms differ by 0.05 e or more.", "A Bader charge is not an oxidation state: in a salt it's usually smaller, and in an alloy it also counts how the atoms share the space.", "Our own script averages the atoms' charges, and gives any maximum of the density on a bond between two like atoms of a non-metal or metalloid to those atoms.", "Electrons between the atoms, as in an electride, count as an atom's unless the density has a maximum there."], "values": {"mean_charges_e": {"Zr": 1.25, "Cu": -2.16, "Al": -0.18}, "charges_of_unlike_sites_e": {"Zr1": 1.31, "Zr2": 1.2, "Al1": 0.47, "Al2": -0.83}, "mean_basin_volumes_Å3": {"Zr": 16.9, "Cu": 22.6, "Al": 16.9}}, "structure": {"cell": {"a": 10.06, "b": 4.127, "c": 9.78, "beta": 117.23}, "sites": [["Zr", "4i", 0.0019, 0, 0.177], ["Zr", "4i", 0.1814, 0, 0.598], ["Cu", "4i", 0.2788, 0, 0.1565], ["Al", "4i", 0.3501, 0, 0.9389], ["Al", "4i", 0.4778, 0, 0.6202]], "relaxed_in": "r²SCAN", "starting_structure": "a calculated one from the Alexandria database"}, "ground_state": {"method": "r²SCAN", "program": "our DFT code", "energy_above_hull_meV_per_atom": 48, "magnetic_order": "none"}, "run_times": {"this_property": ["Our DFT code, r²SCAN single point with Bader charges (10 atoms, 540 k-points): 16 s on 16 vCPUs (AMD EPYC)."]}}